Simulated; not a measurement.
{"subject": "A step of wet etching: the Ge–H bond of GeH(GeH₃)₂–H, attacked in water by F⁻, with no further water molecules", "context": "The cluster is a free molecule that stands for one site of germanium, with no lattice to hold it. The etchant is met in ammonium fluoride and buffered HF. Clusters and etchants are crossed systematically, so this needn't be a workable etch, and one step's rate isn't a film's etch rate.", "cluster_smiles": "[GeH3][GeH:1]([GeH3])[H:2]", "etchant_smiles": "[F-:3]", "numbered_atoms": "1 is the centre, 2 leaves it, and 3 or an atom like it attacks. Protons on N, O, S and halogens are free to move, so the names are of the starting forms.", "total_charge": -1, "method": {"search": "A learned potential (OrbMol-v2), with a correction for the solvent that we fitted to DFT, searched at random for the complexes, intermediates and saddles, with protons passing directly or by way of the other molecules. It kept only paths on which the named etchant breaks the named bond, though a water may bind the centre too, and which leave the cluster's other bonds whole. So an attack by another of the molecules, on another bond or on a capping group may be faster. Most of that search ran on a quicker network that we taught to copy the potential, which then refined the lowest. All structures are closed shells, so no path by way of radicals, or of the solid's own electrons and holes, was searched.", "structures_and_vibrations": "B3LYP-D4 in PySCF, in a C-PCM continuum of water with SMD's radii (but at least 2 Å for metals), then converged the lowest candidates, followed each saddle downhill to both its ends by relaxations in short steps, and gave the vibrations, by differences of its forces. Its basis is def2-SVP on H to F, and def2-TZVP on heavier atoms without the main groups' f functions, with diffuse functions on N, chalcogens and halogens. Every structure, vibration and energy here is from DFT or beyond. ", "energies": "Final energies are single points by PySCF, in the def2-TZVPD basis with density fitting, in SMD's continuum of water at 25 °C, with SMD18's radii for Br and I and at least 2 Å for each metal. Elements past Kr have def2's scalar-relativistic core potentials, and there is no other relativity, no spin–orbit coupling and no counterpoise correction. The second continuum is C-PCM, with 1.2 times the van der Waals radii (1.32 Å for H, and at least 2.4 Å for metals) and no surface tensions. The values in a vacuum are on the same structures. There most ions with two or more negative charges don't bind their last electrons, which only the basis holds in. CCSD(T) is a composite estimate of its basis limit in a vacuum, with ωB97M-V's solvation energy added: Hartree–Fock in quadruple zeta, MP2's correlation extrapolated from triple and quadruple zeta (both by PySCF), and Psi4's DLPNO-CCSD(T) less its local MP2 in triple zeta, with its normal cut-offs, but for a tight one on pairs and looser ones on triples. The bases are jun-cc-pV(n+d)Z for H, B to F and Al to Cl, cc-pwCVnZ for the d block, and aug-cc-pwCVnZ less its highest diffuse shell for the heavier p block, with core potentials from Cu on. The d block's outer cores and the heavier p block's d shells are correlated, and other cores are frozen. On 14 small reactions of ours, the local approximation was 0.014 eV (0.6% of their mean size) from canonical CCSD(T) on average, and at most 0.04 eV (3%), and bound every complex a little too weakly.", "charges_and_bond_orders": "Charges, Wiberg's bond orders (both in intrinsic atomic orbitals) and frontier levels are ωB97M-V's in SMD. Atoms are numbered by their lines in that point's own structure, and angles are in degrees.", "free_energies": "A free energy adds to each method's energy the zero-point and thermal terms of a rigid rotor and harmonic oscillator, with Grimme's free-rotor entropy for soft modes, at 1 mol/L. Each state is the lowest arrangement that was found for it, with no symmetry number or entropy of conformers, so values are for one bond. Changes of conformer and of hydrogen bonds, the moves of protons away from an intermediate's centre or within the reactants' and products' complexes, and a metal's uptake of water are all taken to be fast.", "barriers_and_rates": "The barrier is the largest rise in free energy along the path, from the separate reactants, their complex, or any intermediate that is reached before that rise's top. B3LYP-D4, with estimated thermal terms, judges which minima off the path are so reached. But where such a minimum seemed deep enough to raise the barrier, and its way in lay within about 30 kJ/mol of that top, ωB97M-V at 25 °C settles it for all methods. Every method's barrier is along the path that is lowest by ωB97M-V, which needn't be its own lowest. Rates are Eyring's, with no tunnelling or recrossing. The continuum is that of pure water at 25 °C at every temperature, which is a rough stand-in for a hot or concentrated bath, and its own entropy is counted in the energy. Bringing molecules together costs a gas's entropy here, so a barrier from the separate reactants probably grows too fast with temperature, by roughly 15 kJ/mol in 100 K, and these rates give no reliable activation energy."}, "known_errors": "These calculations missed their check against measurements, in every method. On 31 measured rates of molecules in water, ωB97M-V's barriers are 13 kJ/mol (17%) off on average, which is over a hundredfold in rate. It orders 49 of 53 clearly different pairs of molecules' rates rightly, but its differences are about as far off as the measured ones are large. Against 19 etch rates of Si, Ge and their compounds, each taken as one site's barrier, it's 27 kJ/mol (30%) off, and orders only 16 of 21 clear pairs rightly, so it doesn't predict selectivities. Its 22 activation energies are 30 kJ/mol (51%) too low on average. No molecule tested an oxidation, fluoride's attack on Si, or any bond of Si or Ge but Si–O, and nothing tested HfO₂, ZrO₂, a low-k film or any III–V compound but AlN. For bonds of Ge, ωB97M-V rightly makes SiGe slower than Si in TMAH, but with a barrier 40 kJ/mol (46%) too high. That of Ge in H₂O₂ is 57 (83%) too high, which wrongly makes it slower than Si there, though it really etches far faster. The continuum alone hydrates a small ion too weakly, so with few waters the separate reactants lie too high, by tens of kJ/mol where there are none, and the levels above them are too low. The barrier can still be much higher, with so little water to carry a proton or hydrate the group that leaves. In our own tests, three new searches in place of the one, with an earlier and less thorough way of following them up, moved 102 barriers by 4 kJ/mol (6%) on average, 13 of them by over 10, and by at most 26. Converging and vibrating the structures again in a triple-zeta basis on every atom moved 21 smaller cases' barriers by 1.2 kJ/mol (1.4%) on average, and by at most 4. The forces leave out the grid's response. Adding it, on a finer grid, moved 34 structures' free energies by 0.3 kJ/mol on average (0.4% of a typical barrier), and by at most 3.", "separate_reactants": {"about": "The zero of every level is the cluster alone at 1 mol/L, and the etchant together with its waters at 1 mol/L, each in the continuum.", "cluster": {"centre": "Ge2", "centre's_charge": 0.15, "centre's_neighbours": [{"atoms": "Ge2–H7", "group": "H, which leaves", "length_ang": 1.546, "bond_order": 0.97, "charge": -0.08}, {"atoms": "Ge2–Ge1", "group": "GeH₃", "length_ang": 2.437, "bond_order": 0.99, "charge": 0.28, "angle_from_the_leaving_atom": 110}, {"atoms": "Ge2–Ge3", "group": "GeH₃", "length_ang": 2.437, "bond_order": 0.99, "charge": 0.28, "angle_from_the_leaving_atom": 110}, {"atoms": "Ge2–H8", "group": "H", "length_ang": 1.546, "bond_order": 0.97, "charge": -0.08, "angle_from_the_leaving_atom": 107}], "highest_filled_eV": -9.348, "lowest_empty_eV": 1.337}, "etchant_with_its_waters": {"molecules": "F⁻", "highest_filled_eV": -10.196}}, "mechanism": "direct: no adduct of the new group was found to lie on the path", "lowest_path_found": [{"point": "the reactants' complex", "molecules": "Ge₃H₈ + F⁻", "free_energy_at_25_C_kJ_per_mol": {"ωB97M-V": 15.8, "PBE0-D3(BJ)": 16.5, "r²SCAN-D4": 14.1, "LC-ωPBE-D3(BJ)": 17.2, "CCSD(T)": 16.7, "ωB97M-V in C-PCM": 16.6}, "energy_without_thermal_terms_by_ωB97M-V_kJ_per_mol": -3.5, "centre": "Ge2", "centre's_charge": 0.14, "centre's_neighbours": [{"atoms": "Ge2–H4", "group": "H, which leaves", "length_ang": 1.546, "bond_order": 0.97, "charge": -0.08}, {"atoms": "Ge2–Ge1", "group": "GeH₃", "length_ang": 2.435, "bond_order": 0.99, "charge": 0.27, "angle_from_the_leaving_atom": 109}, {"atoms": "Ge2–Ge3", "group": "GeH₃", "length_ang": 2.435, "bond_order": 0.99, "charge": 0.27, "angle_from_the_leaving_atom": 109}, {"atoms": "Ge2–H9", "group": "H", "length_ang": 1.546, "bond_order": 0.97, "charge": -0.08, "angle_from_the_leaving_atom": 107}]}, {"point": "held point 1", "what": "No lower saddle was found for this part, in which Ge2–F5 forms and Ge2–H4 breaks. In its place this is the structure relaxed with Ge2–H4 held apart, from which DFT falls to the bonded side when it's let go.", "force_left_on_that_bond_eV_per_ang": 0.1, "free_energy_at_25_C_kJ_per_mol": {"ωB97M-V": 110.2, "PBE0-D3(BJ)": 117.6, "r²SCAN-D4": 107.8, "LC-ωPBE-D3(BJ)": 121.9, "CCSD(T)": 115.3, "ωB97M-V in C-PCM": 107.0}, "energy_without_thermal_terms_by_ωB97M-V_kJ_per_mol": 99.5, "note": "By ωB97M-V, with the thermal terms, it lies under a neighbouring minimum, and so is no barrier from that side.", "centre": "Ge2", "centre's_charge": 0.62, "centre's_neighbours": [{"atoms": "Ge2–H4", "group": "H, which leaves", "length_ang": 3.907, "bond_order": 0, "charge": -0.94}, {"atoms": "Ge2–Ge1", "group": "GeH₃", "length_ang": 2.444, "bond_order": 0.96, "charge": 0.27, "angle_from_the_leaving_atom": 66}, {"atoms": "Ge2–Ge3", "group": "GeH₃", "length_ang": 2.443, "bond_order": 0.97, "charge": 0.27, "angle_from_the_leaving_atom": 66}, {"atoms": "Ge2–F5", "group": "F", "length_ang": 1.831, "bond_order": 0.57, "charge": -0.62, "hydrogen_bonds_accepted": 0, "angle_from_the_leaving_atom": 156}, {"atoms": "Ge2–H9", "group": "H", "length_ang": 1.546, "bond_order": 0.94, "charge": -0.09, "angle_from_the_leaving_atom": 103}]}, {"point": "the products' complex", "molecules": "Ge₃H₇F + H⁻", "free_energy_at_25_C_kJ_per_mol": {"ωB97M-V": 113.2, "PBE0-D3(BJ)": 120.6, "r²SCAN-D4": 110.8, "LC-ωPBE-D3(BJ)": 125.5, "CCSD(T)": 122.2, "ωB97M-V in C-PCM": 114.3}, "energy_without_thermal_terms_by_ωB97M-V_kJ_per_mol": 97.5, "centre": "Ge2", "centre's_charge": 0.61, "centre's_neighbours": [{"atoms": "Ge2–H4", "group": "H, which leaves", "length_ang": 3.35, "bond_order": 0.04, "charge": -0.9}, {"atoms": "Ge2–Ge1", "group": "GeH₃", "length_ang": 2.444, "bond_order": 0.96, "charge": 0.26}, {"atoms": "Ge2–Ge3", "group": "GeH₃", "length_ang": 2.443, "bond_order": 0.96, "charge": 0.26}, {"atoms": "Ge2–F5", "group": "F", "length_ang": 1.828, "bond_order": 0.57, "charge": -0.62, "hydrogen_bonds_accepted": 0}, {"atoms": "Ge2–H9", "group": "H", "length_ang": 1.55, "bond_order": 0.92, "charge": -0.1}]}], "barrier": {"at_25_C_kJ_per_mol": {"ωB97M-V": 113.2, "PBE0-D3(BJ)": 120.6, "r²SCAN-D4": 110.8, "LC-ωPBE-D3(BJ)": 125.5, "CCSD(T)": 122.2, "ωB97M-V in C-PCM": 114.3}, "range_over_the_methods_kJ_per_mol": 14.7, "that_range_as_percent_of_ωB97M-V's_barrier": 13, "by_ωB97M-V_it_runs": "from the separate reactants to the products' complex", "its_parts_by_ωB97M-V_kJ_per_mol": {"energy_in_a_vacuum": 39.7, "the_continuum": 57.8, "zero_point_energy": -7.8, "thermal_enthalpy": 1.7, "minus_T_times_entropy": 21.9}, "the_same_rise_by_the_structures'_B3LYP-D4_kJ_per_mol": 138.5}, "rates": [{"celsius": 25, "barrier_by_ωB97M-V_kJ_per_mol": 113.2, "log10_of_the_rate_per_second_with_1_mol_per_L_of_etchant": {"ωB97M-V": -7.0, "PBE0-D3(BJ)": -8.3, "r²SCAN-D4": -6.6, "LC-ωPBE-D3(BJ)": -9.2, "CCSD(T)": -8.6, "ωB97M-V in C-PCM": -7.2}, "log10_of_the_dilute_rate_constant_from_the_separate_reactants_by_ωB97M-V_L_per_mol_s": -7.0}, {"celsius": 80, "barrier_by_ωB97M-V_kJ_per_mol": 117.0, "log10_of_the_rate_per_second_with_1_mol_per_L_of_etchant": {"ωB97M-V": -4.4, "PBE0-D3(BJ)": -5.5, "r²SCAN-D4": -4.1, "LC-ωPBE-D3(BJ)": -6.3, "CCSD(T)": -5.8, "ωB97M-V in C-PCM": -4.6}}], "net_reaction": {"about": "That bond's reaction with the neutral reagent, between separate molecules in the continuum with no explicit water, each at 1 mol/L but for water, which is pure. Against eight measured equilibria, ωB97M-V's net reactions are 28 kJ/mol (109%) too favourable for the four in which HF replaces a borate's OH, and 6 (47%) off on average for the rest. Against the NBS tables (Wagman et al., J. Phys. Chem. Ref. Data 11, Suppl. 2, 1982), ωB97M-V in SMD hydrates a lone HF 14 kJ/mol (43%) too weakly, and a water 4 kJ/mol (16%) too strongly, which by itself makes the side with HF too high.", "smiles": "F + [GeH3][GeH2][GeH3] >> [F][GeH]([GeH3])[GeH3] + [H][H]", "free_energy_at_25_C_kJ_per_mol": {"ωB97M-V": -27.2, "PBE0-D3(BJ)": -18.7, "r²SCAN-D4": -31.8, "LC-ωPBE-D3(BJ)": -21.8, "CCSD(T)": -19.0, "ωB97M-V in C-PCM": -24.4}, "energy_without_thermal_terms_by_ωB97M-V_kJ_per_mol": -21.5}, "starts_in_the_search": 15794, "doubts": ["Some of these results are doubtful; see the notes after them."], "series": ["Ge–H, with H or GeH₃ on the centre, in which what changes is the number of GeH₃ groups on the centre", "MH–H with two M′H₃ groups, in which what changes is the elements M and M′", "GeH(GeH₃)₂–H with each etchant"], "structures_ang": {"the separate cluster": ["Ge 0.078 -1.775 1.013", "Ge -0.942 0.286 0.205", "Ge 0.616 1.564 -1.163", "H 1.325 -1.458 1.865", "H -0.905 -2.591 1.881", "H 0.518 -2.656 -0.175", "H -2.202 -0.053 -0.624", "H -1.400 1.145 1.406", "H -0.028 2.865 -1.689", "H 1.074 0.728 -2.376", "H 1.867 1.945 -0.344"], "the reactants' complex": ["Ge -0.237 -1.883 -0.702", "Ge -0.410 -0.363 1.192", "Ge 0.314 1.893 0.631", "H 0.449 -0.901 2.360", "F 0.925 1.054 -3.306", "H -0.661 -3.314 -0.302", "H 1.213 -1.941 -1.222", "H -1.150 -1.418 -1.855", "H -1.874 -0.323 1.688", "H -0.558 2.478 -0.498", "H 1.783 1.889 0.159", "H 0.206 2.827 1.856"], "held point 1": ["Ge 0.757 -0.049 -1.980", "Ge -0.993 0.165 -0.288", "Ge -0.455 -0.338 2.042", "H 2.470 1.565 0.856", "F -2.207 -1.130 -0.738", "H 0.135 -0.676 -3.247", "H 1.327 1.336 -2.333", "H 1.884 -0.961 -1.469", "H -1.843 1.446 -0.453", "H -0.226 0.963 2.830", "H 0.800 -1.223 2.120", "H -1.649 -1.099 2.660"], "the products' complex": ["Ge -0.213 0.650 -2.021", "Ge 0.660 0.706 0.260", "Ge 0.399 -1.282 1.657", "H -2.561 -0.214 0.316", "F -0.267 2.028 1.116", "H 0.920 0.987 -3.018", "H -1.334 1.693 -2.177", "H -0.756 -0.752 -2.345", "H 2.090 1.300 0.332", "H -0.219 -2.428 0.838", "H -0.501 -0.955 2.861", "H 1.782 -1.733 2.180"]}, "notes_on_the_results": {"doubts": ["The highest point of the climb is the products' complex, and no saddle, so the barrier is only a rough one."]}, "run_times": ["search by a learned potential (OrbMol-v2) plus a model of solvation, 3 runs (11 to 12 atoms): 69 to 890 s each on 16 vCPUs (AMD EPYC).", "convergence of saddles, with the descents to their ends, by B3LYP-D4 in C-PCM water, in PySCF (12 atoms): 262 s on 4 vCPUs (Intel Xeon).", "relaxation of the lowest candidates by B3LYP-D4 in C-PCM water, in PySCF, 7 runs (1 to 12 atoms): 10 to 243 s each on 4 vCPUs (AMD EPYC, Intel Xeon).", "vibrations by B3LYP-D4 in C-PCM water, in PySCF, 3 runs (12 atoms): 99 to 101 s each on 16 vCPUs (AMD EPYC, Intel Xeon).", "vibrations by B3LYP-D4 in C-PCM water, in PySCF, 4 runs (2 to 11 atoms): 4 to 311 s each on 4 vCPUs (AMD EPYC).", "search by a learned potential (OrbMol-v2) plus a model of solvation, 2 runs (2 atoms): 11 to 13 s each on 4 vCPUs (AMD EPYC).", "def2-TZVPD single points in PySCF, in four functionals in SMD water, and in ωB97M-V also in C-PCM and a vacuum, 8 runs (1 to 12 atoms): 5 to 183 s each on 4 vCPUs (AMD EPYC, Intel Xeon)."]}